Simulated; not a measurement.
{"material": "amorphous Zn₅₃In₂₂Ga₁₆Sn₉ oxide", "nominal_atomic_percent": {"Ga": 7.02, "In": 9.65, "O": 56.14, "Sn": 3.95, "Zn": 23.25}, "how_its_cells_were_made": "The learned potential PET-MAD-S 1.6 cooled 6 melts of about 100 atoms (starting temperature 2900 to 3500 K) at 66 to 660 K/ps, with its pressure corrected to DFT's, to 45% of their starting temperature, and then to 300 K in a few ps. VASP, in r²SCAN+rVV10 without spin, then relaxed each glass's atoms and volume at 0 K. Springs kept the hot anions from pairing. So fast a quench leaves more disorder than a real glass has, and the composition may really crystallise or unmix.", "cell": "Number 4 of 6. One cell's values scatter about the glass's.", "atoms_in_the_cell": {"Ga": 7, "In": 9, "O": 55, "Sn": 4, "Zn": 23}, "structure": {"method": "A learned potential's quench, last relaxed in r²SCAN+rVV10 by our DFT code.", "cubic_cell_side_angstrom": 10.826, "positions_angstrom": {"Ga": [[4.01, 1.8, 10.03], [6.06, 9.45, 3.67], [3.12, 7.31, 6.85], [7.64, 2.37, 3.79], [3.75, 4.89, 8.86], [0.85, 7.14, 4.65], [2.3, 3.32, 1.92]], "In": [[6.68, 1.14, 0.94], [7.04, 6.09, 3.99], [1.48, 7.04, 9.28], [4.84, 9.36, 0.26], [8.94, 10.32, 5.36], [1.23, 2.44, 9.63], [10.24, 4.37, 3.91], [9.23, 7.43, 7.14], [7.6, 7.86, 10.58]], "O": [[6.68, 9.79, 10.01], [2.48, 5.75, 7.66], [7.67, 1.14, 5.13], [3.09, 5.87, 10.24], [4.77, 8.07, 7.05], [5.73, 10.78, 7.34], [9.15, 8.59, 0.97], [7.54, 7.46, 8.52], [2.62, 7.58, 5.1], [4.95, 10.58, 4.57], [5.74, 7.72, 4.05], [5.49, 4.6, 10.52], [8.08, 2.96, 0.55], [0.5, 3.76, 2.12], [3.56, 4.58, 2.23], [4.11, 2.28, 5.69], [7.77, 6.16, 6.15], [8.82, 1.38, 8.28], [8.11, 4.39, 8.56], [10.58, 0.22, 6.36], [2.62, 0.86, 8.98], [3.82, 3.08, 8.58], [6.18, 2.27, 2.68], [0.76, 5.37, 5.12], [4.08, 0.45, 0.55], [6.13, 5.39, 2.18], [2.65, 10.82, 6.04], [1.99, 8.49, 7.79], [4.93, 5.18, 4.66], [9.78, 3.67, 6.04], [7.33, 3.98, 4.64], [2.74, 2.86, 0.17], [0.49, 1.21, 0.42], [3.55, 7.34, 2.1], [6.25, 10.02, 1.89], [10.58, 6.17, 8.18], [0.6, 7.23, 2.88], [1.12, 2.88, 7.57], [5.92, 1.85, 9.91], [8.8, 0.6, 1.25], [8.48, 9.43, 7.18], [1.14, 9.82, 1.78], [9.37, 2.54, 3.24], [10.62, 8.28, 5.7], [7.95, 9.28, 3.95], [10.4, 3.57, 10.24], [2.51, 1.74, 2.88], [5.6, 7.44, 0.23], [8.99, 5.88, 3.24], [5.19, 5.18, 7.69], [8.55, 6.02, 0.25], [6.48, 2.84, 7.11], [0.06, 9.65, 9.46], [2.81, 8.7, 10.56], [0.55, 6.93, 0.26]], "Sn": [[1.78, 7.99, 1.44], [9.94, 2.42, 1.29], [4.51, 5.89, 0.92], [7.92, 4.13, 6.56]], "Zn": [[5.15, 3.88, 3.16], [4.32, 9.82, 6.32], [6.71, 9.3, 8.11], [1.99, 9.93, 9.27], [10.34, 2.03, 6.83], [4.01, 6.76, 3.96], [1.16, 9.65, 6.33], [6.85, 1.15, 8.32], [2.87, 1.75, 7.16], [5.83, 1.24, 5.78], [8.74, 2.79, 9.52], [3.32, 0.98, 4.38], [7.23, 4.69, 0.75], [6.13, 3.76, 8.93], [6.18, 6.75, 7.32], [4.78, 4.0, 6.15], [9.63, 5.35, 9.67], [10.43, 10.13, 0.47], [9.73, 10.49, 8.3], [9.8, 6.81, 1.69], [0.76, 4.77, 6.96], [2.27, 0.49, 1.42], [8.32, 9.78, 2.16]]}}, "density": {"method": "The volume that VASP's r²SCAN+rVV10 gave after the learned potential's quench.", "known_error": "It was 4% from the measured density (root mean square) in 45 oxide glasses and dense films.", "g_per_cm3": 5.73}, "thermal_conductivity": {"method": "Calculated by the harmonic theory of Allen and Feldman, in r²SCAN+rVV10 without spin, by our plane-wave PAW DFT code. That relaxed the cell's atoms again at its volume, to 0.003 eV/Å, and found its force constants by perturbation theory, at 500 eV and Γ. They were interpolated to 4×4×4 wavevectors, with the long-ranged forces of the Born charges. A mode's diffusivity sums its couplings to the others by the heat flux, and we gave that sum's delta function a Gaussian's standard deviation of 0.98 meV, which is four spacings of the lower half of the modes. The modes have Bose–Einstein statistics, and the structure is frozen at every temperature. Anharmonicity, the long free paths of sound waves, any electrons' heat and a film's interfaces are left out.", "known_error": "It usually reads low, and it failed its check on films. For about 55 bulk oxide glasses at room temperature, it gave a median 0.8 of the measured value, and 0.65 to 1.1 for eight in ten. About a quarter of those were measured as diffusivities, which we multiplied by our own heat capacities. For 19 oxide and nitride films the median was 0.8 too, but that range was 0.5 to 1.6, and it predicted the changes between one laboratory's films no better than assuming none. In–Zn and In–Ga–Zn oxides read 0.45 to 0.75, and no oxide of Hf or Zr could be checked. Other temperatures are nearly unchecked, and the cold values can be much lower still, as Si₃N₄'s was at 100 K.", "at_300_k_w_per_m_k": 0.759, "along_x_y_and_z_at_300_k_w_per_m_k": [0.763, 0.784, 0.732], "by_temperature_w_per_m_k": {"100 K": 0.452, "150 K": 0.579, "200 K": 0.663, "250 K": 0.72, "300 K": 0.759, "400 K": 0.807, "500 K": 0.832, "600 K": 0.847}}, "dielectric_response": {"method": "Perturbation theory in r²SCAN+rVV10 by our DFT code, on a shifted 2×2×2 mesh, with the ions' part from the harmonic modes at Γ. One soft mode can dominate that part in a cell.", "known_error": "These weren't themselves checked against measurements. In 356 oxide cells both constants were a median 2% above those of a method in VASP, whose static constant erred by about 25% against measured oxides. That one was 1.6 to 1.8 times too high for five of nine films with much La or Zr, and only 0.4 to 0.6 of the four highest measured constants, those of Nb₂O₅, SrTa₂O₆, LaLuO₃ and a bismuth borate.", "electronic_dielectric_constant": 4.07, "static_dielectric_constant": 12.7, "mean_born_charges_e": {"Ga": 2.85, "In": 3.15, "O": -2.04, "Sn": 3.83, "Zn": 2.11}}, "notes_on_the_results": {"remarks": ["2 of the 6 melts showed Bragg peaks at first, and ended amorphous only when cooled again, faster."]}, "run_times": ["r²SCAN+rVV10 relaxation, perturbation theory with a field and Allen–Feldman sums in our DFT code (98 atoms): 654 s on 16 vCPUs (AMD EPYC)."]}